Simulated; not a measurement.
{"formula": "CsAm(SO4)2", "space_group": "P-3", "property": "band gap", "method": {"name": "HSE06, without phonons or spin–orbit coupling", "program": "our DFT code", "known_error": "We have no test on such magnets, and in our tests on four magnetic dioxides of actinides HSE06 missed the measured gap by 0.3 eV on average."}, "notes": ["Whether the gap is direct is judged in the zone of the magnetic cell, which is twice as large as the crystal's primitive cell and folds its bands.", "With americium this gap may depend on the code: in our one test, of its diiodide, VASP's was 0.4 eV narrower than our DFT code's.", "Spin–orbit coupling, which is left out, splits a partly filled f shell, and may change this gap markedly.", "The remaining notes are on the crystal's structure and ground state.", "Nearly all the compounds of Am from which the hull is built are copies of like elements' compounds, so a missing competing phase is likelier than usual.", "A partly filled 5f shell has several states in r²SCAN, and a calculation can end in one that is up to 0.1 eV per atom above the lowest, with another gap and another ranking of the magnetic orders. In our tests against measurement, r²SCAN bound trivalent americium too weakly, by about 0.8 eV for each Am atom, and tetravalent by 0.4. So it can make americium divalent where it really isn't.", "The ground state's moments on americium are the spins alone, without the orbital moments that spin–orbit coupling brings. In trivalent americium, the usual kind, the orbital moment cancels the spin, so americium may really have no moment.", "r²SCAN puts the filled 5f levels of americium too high and the empty ones too low, so the real gap may be much wider than r²SCAN's, as it was by 1.5 to 2 eV in our tests of three dioxides.", "r²SCAN can choose the wrong magnetic order, or give one to a crystal that really has none."], "structure": {"cell": {"a": 5.389, "c": 8.798}, "sites": [["Cs", "1a", 0, 0, 0], ["Am", "1b", 0, 0, 0.5], ["S", "2d", "1/3", "2/3", 0.2795], ["O", "2d", "1/3", "2/3", 0.1147], ["O", "6g", 0.1032, 0.3866, 0.3394]], "relaxed_in": "r²SCAN", "starting_structure": "a guess, made by putting other elements into another crystal's structure, with its cell estimated from like compounds, by learned potentials and a fit to DFT's volumes"}, "values": {"band_gap_eV": 3.51, "gap_type": "direct", "least_direct_gap_eV": 3.51, "band_gap_with_spin_orbit_eV": null}, "ground_state": {"method": "r²SCAN", "program": "our DFT code", "energy_above_hull_meV_per_atom": 0, "band_gap_eV": 0.79, "band_gap_with_spin_orbit_eV": 0.55, "magnetic_order": "antiferromagnetic"}, "notes_on_the_results": {"notes": ["HSE06 with spin–orbit coupling isn't set up here for magnets. The change that the coupling makes in r²SCAN would leave a gap of 3.28 eV, but what it does to this partly filled shell there needn't hold in HSE06."]}, "run_times": {"this_property": ["Our DFT code, HSE06 single point with band energies, 2 runs (24 atoms, 16 k-points, bands at 2 k-points, spin-polarised): 11 to 12 min each on 16 vCPUs (AMD EPYC).", "Our DFT code, PBEsol+U single point, 2 runs (24 atoms, 8 k-points, spin-polarised): 26 s to 3.0 min each on 4 vCPUs (Intel Xeon).", "Our DFT code, PBEsol+U search for the lowest filling of the orbitals (24 atoms, 8 k-points, spin-polarised, light settings): 5.4 min on 4 vCPUs (Intel Xeon).", "Together these used 6.7 vCPU-hours."]}}